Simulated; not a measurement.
{"formula": "B2S2O9", "space_group": "C2", "property": "point defect", "of": {"defect": "O vacancy", "site": ["O", "2a", 0, 0.8552, 0]}, "method": {"name": "r²SCAN+rVV10 supercell at one k-point, searched from several starting structures in PBEsol, corrected for its size, and set against HSE06's band edges", "program": "VASP 6.6.1, with our DFT code for the band edges and the permittivity, and pydefect 0.10.1 for the correction", "known_error": "Seven anion vacancies' levels were 0.6 eV from measured ones on average; formation energies were 0.5 eV off for Schottky and Frenkel pairs, nearly all in halides, and a like calculation of neutral oxygen vacancies was 0.8 eV off."}, "notes": ["Only the nearest neighbours are listed, so longer bonds may be left out.", "The remaining notes are on the crystal's structure and ground state.", "The gap in r²SCAN+rVV10 is typically 20 to 30% too narrow, by our tests."], "caution": "Some of these results are doubtful; see the notes after them.", "values": {"stable_charges": null, "transition_levels": null, "formation_energy_with_fermi_level_at_valence_band_top_eV": null, "formation_energy_with_fermi_level_in_mid_gap_eV": null}, "structure": {"cell": {"a": 7.769, "b": 4.151, "c": 8.459, "beta": 95.16}, "sites": [["B", "4c", 0.0019, 0, 0.8536], ["S", "4c", 0.1679, 0.4986, 0.7291], ["O", "2a", 0, 0.8552, 0], ["O", "4c", 0.0361, 0.7659, 0.7253], ["O", "4c", 0.1321, 0.2671, 0.8615], ["O", "4c", 0.166, 0.1614, 0.208], ["O", "4c", 0.1685, 0.3501, 0.5798]], "relaxed_in": "r²SCAN+rVV10", "starting_structure": "a calculated one from the Materials Project"}, "ground_state": {"method": "r²SCAN+rVV10", "program": "our DFT code", "energy_above_hull_meV_per_atom": 0, "magnetic_order": "none"}, "notes_on_the_results": {"notes": ["Charges from +2 to −4 were calculated, in a supercell of 104 atoms whose images lie 11.0 Å apart. There, at one mean-value k-point, away from Γ, VASP relaxed 22 defect structures with PBEsol, and then, with r²SCAN+rVV10, the best at each charge that the defect held. A relaxation stops, often at its first step in the second functional, once it is predicted to gain under 4 meV more in the first or 8 meV in the second, and that gain is counted. One that runs out of steps may have up to 50 meV left. The size correction (after Kumagai and Oba) uses a static permittivity of 3.5 to 6.2 by axis. Of three sites it is on the one that is lowest at a charge of +2, by 0.41 and 1.22 eV in PBEsol. Its other charges were started only there, and on another site its levels may differ. Of the five sites that O has, only three were calculated.", "The band edges are HSE06's, by our DFT code, 9.1 eV apart. Aligned by the mean electrostatic potential, HSE06's valence-band top lies 0.86 eV below r²SCAN+rVV10's, and its conduction-band bottom 0.61 eV above r²SCAN+rVV10's, whose gap is 7.62 eV with the supercell's settings. Unless it is said below, a deep level stays put while those edges move, so its depth changes by that edge's shift.", "The defect's levels aren't settled, since at a charge of −4 a run didn't finish or didn't settle.", "The study goes on without counting those runs of the defect, so none of the numbers below is settled. As the Fermi level rises through the gap, the defect's charge goes from +2 to 0, then −2, then −4. (+2/0) lies 3.12 eV above the valence-band top and 5.97 eV below the conduction-band bottom. It takes more than one electron at once (negative U), and there the charge +1 lies 0.72 eV higher. (0/−2) lies 5.97 eV above the valence-band top and 3.12 eV below the conduction-band bottom. It takes more than one electron at once (negative U), and there the charge −1 lies 0.86 eV higher. (−2/−4) lies 6.84 eV above the valence-band top and 2.26 eV below the conduction-band bottom. It takes more than one electron at once (negative U), and there the charge −3 lies 0.53 eV higher.", "At a charge of +2, its 2 nearest B (at first 1.38 Å away) move about 0.65 Å outwards. At a charge of 0, its 2 nearest B (at first 1.38 Å away) move about 0.2 Å inwards. At a charge of −2, one O atom nearby moves 1.5 Å, to lie between two empty sites, and then has 1 B at 1.20 Å, while one other O atom moves 0.9 Å away from the site. At a charge of −4, one O atom nearby moves 1.9 Å, to lie between two empty sites, and then has 1 B at 1.19 Å, while one other O atom moves 1.0 Å away from the site.", "Formation energy, not settled: 3.91 eV with the Fermi level in mid-gap (−2.34 eV at the valence-band top and −6.85 eV at the conduction-band bottom), under the conditions of growth that favour the defect most, with a chemical potential, counted from the element at 0 K, of −1.71 eV for O, in equilibrium with elemental S and solid B₂O₃ from the Materials Project. Under the conditions that favour it least, it costs 0.61 eV more. Where the energy is below zero, the defect would form until it had moved the Fermi level.", "At a charge of −4 at least one starting structure didn't settle, or rearranged the whole cell, and is left out. At a charge of −4 the defect has more electrons than its kind usually holds. The extra electrons may be trapped on the host's atoms beside it, and no run shows whether they would be lower if trapped far away."]}, "run_times": {"this_property": ["Our DFT code, r²SCAN single point, 2 runs (13 atoms): 8 s (72 k-points) and 19 s (300 k-points) on 4 vCPUs (AMD EPYC).", "Our DFT code, r²SCAN single point with band energies (13 atoms, 72 k-points, bands at 118 k-points): 10 s on 16 vCPUs (AMD EPYC).", "Our DFT code, r²SCAN single point with band energies, 3 runs (13 atoms): from 11 s (72 k-points, bands at 20 k-points) to 21 s (144 k-points, bands at 4 k-points) on 4 vCPUs, summing to 43 s.", "Our DFT code, HSE06 single point with band energies (13 atoms, 50 k-points, bands at 3 k-points): 24 s on 16 vCPUs (AMD EPYC).", "Our DFT code, r²SCAN DFPT Γ-point phonons, permittivity and Born charges with their ground state (13 atoms, 72 k-points, further k-points of its own for the field's response): 39 s on 4 vCPUs (AMD EPYC 9R45).", "pydefect, finite-size charge corrections, 26 runs: 2 to 3 s each on 4 vCPUs, summing to 58 s.", "Its runs, timed or not, include those on the perfect crystal, and any on an element, but not those behind its hull of competing phases."]}}